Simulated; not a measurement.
{"formula": "NaGaNb(PO4)3", "space_group": "R3c", "property": "relaxed structure and formation energy", "method": {"name": "r²SCAN", "program": "dft", "known_error": "On oxides and halides in our tests, it missed measured formation enthalpies by 0.07 eV per atom and volumes by 1% on average. Its competing phases and elements may have used any of our builds. Put on one zero, their energies agreed within 0.13 meV per atom in nine of ten, but about one magnetic run in fifty ended in another state."}, "notes": ["A learned potential took the relaxation's first steps, and DFT finished it. No distortion of lower symmetry was looked for, except any that an order of spins or orbitals brings, so the crystal may be unstable against one.", "The hull is built from a list of measured and predicted phases of these elements, in the same method. Most of those were relaxed by a learned potential and then loosely by DFT, which in a few left the potential's cell as it was.", "In our tests the cohesive energies of 22 transition metals missed by 0.4 eV per atom on average, and a compound carries its elements' errors in proportion.", "A label such as O1 counts that element's sites, in the structure's order.", "Our list of phases has no other structure of this formula, so none was compared.", "The relaxed crystal is itself among the listed phases, one from the Materials Project.", "In a wide-gap oxide of Ti, V, Nb, Ta, Mo or W, the gap in r²SCAN is typically 0 to 15% below the measured edge of absorption, by our tests."], "values": {"formation_energy_eV_per_atom": -2.501, "energy_above_hull_meV_per_atom": 3, "cohesive_energy_eV_per_atom": 5.53, "band_gap_eV": 3.16, "gap_is_direct": true, "least_direct_gap_eV": 3.16, "density_g_per_cm3": 3.36, "volume_Å3_per_atom": 12.92, "magnetic_order": "none", "dimensions_of_bonding": 3, "is_polar": true, "nearest_neighbours_Å": {"P–O": 1.5, "Ga–O": 1.92, "Nb–O": 1.95, "Na–O": 2.35}, "neighbours": {"Na": "6 O (3 at 2.35 and 3 at 2.56 Å)", "Ga": "6 O (3 at 1.92 and 3 at 1.97 Å) [GaO₆ octahedron, angles 83 to 95°]", "Nb": "6 O (3 at 1.95 and 3 at 1.98 Å) [NbO₆ octahedron, angles 87 to 93°]", "P": "4 O at 1.50 to 1.57 Å", "O1": "1 P at 1.57 Å, 1 Nb at 1.98 Å (P–O–Nb 144°) and 1 Na at 2.56 Å", "O2": "1 P at 1.50 Å and 1 Ga at 1.92 Å (P–O–Ga 154°)", "O3": "1 P at 1.56 Å and 1 Nb at 1.95 Å (P–O–Nb 157°)", "O4": "1 P at 1.51 Å, 1 Ga at 1.97 Å (P–O–Ga 145°) and 1 Na at 2.35 Å"}, "shortest_distances_of_other_pairs_Å": {"Na–Ga": 3.07, "Na–Nb": 3.23}, "lowest_mixture_of_other_formulas": [{"formula": "NaGaP2O7", "space_group": "P2_1/c", "share_of_atoms": 0.611, "formation_energy_eV_per_atom": -2.383, "structure_is_from": "the Materials Project"}, {"formula": "NbO(PO4)", "space_group": "P2_1/c", "share_of_atoms": 0.389, "formation_energy_eV_per_atom": -2.694, "structure_is_from": "the Materials Project"}], "energy_above_that_mixture_meV_per_atom": 3}, "structure": {"cell": {"a": 8.578, "c": 21.887}, "sites": [["Na", "6a", 0, 0, 0.0019], ["Ga", "6a", 0, 0, 0.1423], ["Nb", "6a", 0, 0, 0.3543], ["P", "18b", 0.0103, 0.293, 0.2451], ["O", "18b", 0.0255, 0.1946, 0.9095], ["O", "18b", 0.0243, 0.2017, 0.1886], ["O", "18b", 0.1551, 0.4726, 0.9701], ["O", "18b", 0.1715, 0.4789, 0.251]], "relaxed_in": "r²SCAN", "before_relaxation": {"source": "a calculated one from the Materials Project", "space_group": "R3c", "cell": {"a": 8.665, "c": 22.547}, "sites": [["Na", "6a", 0, 0, 0], ["Ga", "6a", 0, 0, 0.1443], ["Nb", "6a", 0, 0, 0.3514], ["P", "18b", 0.0086, 0.2927, 0.2451], ["O", "18b", 0.0265, 0.1945, 0.9059], ["O", "18b", 0.0333, 0.2065, 0.1901], ["O", "18b", 0.1616, 0.4648, 0.9682], ["O", "18b", 0.1678, 0.4776, 0.2538]]}}, "notes_on_the_results": {"notes": ["Through its 6 O, Na shares faces with 1 Ga and 1 Nb, and corners with 6 P. Through its 6 O, Ga shares a face with 1 Na, and corners with 6 P. Through its 6 O, Nb shares a face with 1 Na, and corners with 6 P. Through its 4 O, P shares corners with 2 Na, 2 Ga and 2 Nb.", "The formation energy is relative to bcc Na, α-Ga, bcc Nb, black P (measured enthalpies usually start from red P or else from white P, which lies higher) and O₂ molecules.", "No moments survive from a start with parallel spins.", "The band gap is direct, at Γ."]}, "run_times": {"relaxation_and_ground_state": ["The learned potential PET-MAD, first guess at the structure, which DFT may not use (36 atoms): 43 s on 4 vCPUs (AMD EPYC).", "r²SCAN single point, 2 runs (36 atoms): 26 s (108 k-points) and 56 s (3×3×3 k-mesh, spin-polarised) on 4 vCPUs (Intel Xeon).", "r²SCAN relaxation (36 atoms, 3×3×3 k-mesh, 6 steps): 31 s on 4 vCPUs (Intel Xeon 6975P-C).", "r²SCAN single point with band energies (36 atoms, 3×3×3 k-mesh, bands at 35 k-points): 3 s on one H100 GPU.", "r²SCAN single point with band energies (36 atoms, 3×3×3 k-mesh, bands at 3 k-points): 11 s on 16 vCPUs (Intel Xeon).", "Together these used 13 vCPU-minutes and 3 s of an H100."]}}